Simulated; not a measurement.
{"formula": "Bi2MoO6", "space_group": "Cmce", "property": "surface energy and band edges", "of": {"face": "(1 1 0)", "termination": "O, with Bi at 0.30 Å, O at 0.62 Å and MoO2 at 1.18 Å beneath it as cut"}, "method": {"name": "r²SCAN on a slab, with HSE06 for the band edges that are marked so", "program": "dft", "known_error": "In our tests on ten faces, ionisation energies were on average 0.4 eV off in HSE06 and 0.8 in r²SCAN, and up to 1.1 and 1.7 too low (MgO), and seven faces' affinities 0.3 and 0.4 eV off on average, and up to 0.9 and 1.2; the surface energy is untested."}, "notes": ["The band edges are the crystal's own, and leave out the face's states in the gap.", "The cut parts a slightly buckled plane of atoms, and a face that ends in the whole plane can have very different values.", "The cut breaks 8.5 Bi–O (2.23 to 2.37 Å) and 4.2 Mo–O (1.93 Å) bonds per nm², besides 8.5 Bi–O (2.90 Å) contacts, for the two new faces together.", "The slab is bare and stoichiometric. A learned potential (PET-OMat) chose its cut and starting positions, from which r²SCAN relaxed it, with its middle held. A reconstruction may have been missed.", "The remaining notes are on the crystal's structure and ground state.", "A real form can lie above another if it is made at high pressure or temperature. DFT can also misrank two forms, as r²SCAN puts rutile above anatase, and hcp Co above bcc.", "The ground state's two gaps alone don't show whether spin–orbit coupling has inverted the bands."], "caution": "Some of these results are doubtful; see the notes after them.", "values": {"surface_energy_J_per_m2": null, "ionisation_energy_eV": 7.0, "electron_affinity_eV": 6.54, "ionisation_energy_hse06_eV": 7.5, "electron_affinity_hse06_eV": 6.52, "gap_at_face_eV": 0.21, "filled_surface_states_above_valence_top_eV": 0.24, "tensile_surface_stress_averaged_over_directions_N_per_m": -1.2, "outer_atoms_move_out_from_slab_middle_A": {"O": -0.09}}, "structure": {"cell": {"a": 5.374, "b": 16.632, "c": 5.387}, "sites": [["Bi", "8f", 0, 0.1726, 0.4769], ["Mo", "4a", 0, 0, 0], ["O", "8e", 0.25, 0.2499, 0.25], ["O", "8e", 0.25, 0.4813, 0.25], ["O", "8f", 0, 0.1099, 0.0766]], "relaxed_in": "r²SCAN", "starting_structure": "a calculated one from the Materials Project", "slab": {"atoms": 54, "thickness_A": 15.3, "surface_cell": {"a": 5.39, "b": 8.74, "gamma": 90.0}}}, "ground_state": {"method": "r²SCAN", "program": "dft", "energy_above_hull_meV_per_atom": 59, "magnetic_order": "none"}, "notes_on_the_results": {"notes": ["Relaxed in a learned potential, the crystal would itself distort in this face's cell. That may have lowered the surface energy by up to 0.18 J/m², so it isn't given as a value. The slab's free planes may have distorted too, so its other values are less sure.", "The surface energy isn't converged with thickness: a thinner slab gives 0.58 J/m².", "The surface stress isn't converged with thickness: a thinner slab gives -1.0 N/m.", "The values leave out spin–orbit coupling, which takes the crystal's gap from 0.45 to 0.48 eV, and can move both band edges. If it inverts the bands, the real face may have states that cross the gap.", "The remaining notes are on the crystal's structure and ground state.", "The crystal lies 59 meV per atom above another structure of this formula, a measured one (COD 9011351) in space group Pca2_1.", "In r²SCAN, a gap as narrow as this crystal's is often half the real one, or less."]}, "run_times": {"this_property": ["The learned potential PET-OMat, first guess at the structure, which DFT may not use (18 atoms): 9 s on 4 vCPUs (AMD EPYC).", "The learned potential PET-OMat, screening and relaxations of candidate slabs, 3 runs (at most 128 atoms): from 3.1 min (1 face) to 9.1 min (14 faces) on 16 vCPUs (AMD EPYC), summing to 18 min.", "r²SCAN relaxation in a fixed cell, 7 runs (cell with vacuum): from 50 s (36 atoms, 15 k-points, 9 steps) to 5.5 min (90 atoms, 28 k-points, 9 steps) on 16 vCPUs (AMD EPYC), summing to 15 min.", "r²SCAN single point, 10 runs: from 37 s (54 atoms, 18 k-points, cell with vacuum) to 8.3 min (90 atoms, 66 k-points, cell with vacuum) on 16 vCPUs, summing to 27 min.", "r²SCAN single point, 4 runs: from 18 s (18 atoms, 162 k-points) to 39 s (36 atoms, 6 k-points, cell with vacuum) on 4 vCPUs, summing to 1.9 min.", "r²SCAN single point with band energies, 2 runs (cell with vacuum): 75 s (54 atoms, 24 k-points, bands at 22 k-points) and 2.3 min (90 atoms, 18 k-points, bands at 18 k-points) on 16 vCPUs (AMD EPYC).", "r²SCAN single point with band energies, 2 runs (18 atoms, bands at 1 k-point): 8 s (75 k-points) and 9 s (72 k-points) on 4 vCPUs (Intel Xeon).", "HSE06 single point with band energies (18 atoms, 75 k-points, bands at 3 k-points): 39 s on 16 vCPUs (AMD EPYC).", "HSE06 single point, 2 runs: 69 s (18 atoms, 75 k-points) and 7.5 min (36 atoms, 6 k-points, cell with vacuum) on 16 vCPUs (AMD EPYC).", "Together these used 20 vCPU-hours.", "These runs were for 4 cuts of its faces together."]}}